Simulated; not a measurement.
{"formula": "LaZn2Sb2", "space_group": "Cmcm", "property": "electric field gradients and quadrupole couplings", "method": {"name": "r²SCAN", "program": "dft", "known_error": "In our tests on 74 crystals, 83 quadrupole couplings of various elements lay typically 10% from the measured ones, and within 25% four times in five, though small ones can be far off."}, "notes": ["The gradients are for atoms at rest. Vzz is the tensor's principal value of largest size. A coupling is the size of eQVzz/h, for the isotope's tabulated quadrupole moment Q (Stone, IAEA, INDC(NDS)-0833, 2021). A site's number counts its element's sites in the structure's order.", "Spin–orbit coupling is left out, which can move the gradients at and beside Sb. In our tests it moved some heavy elements' by next to nothing, and Bi's in Bi₂Se₃ by over half."], "caution": "Some of these results are doubtful; see the notes after them.", "values": {"sites": {"La": {"Vzz_1e21_V_per_m2": 4.79, "asymmetry": 0.01, "isotope": "139La", "quadrupole_coupling_size_MHz": 23.8, "highest_NQR_line_MHz": 5.11}, "Zn1": {"Vzz_1e21_V_per_m2": -1.44, "asymmetry": 0.78, "isotope": "67Zn", "quadrupole_coupling_size_MHz": 4.26, "highest_NQR_line_MHz": 1.17}, "Zn2": {"Vzz_1e21_V_per_m2": -0.65, "asymmetry": 0.94, "isotope": "67Zn", "quadrupole_coupling_size_MHz": 1.91, "highest_NQR_line_MHz": 0.511}, "Sb1": {"Vzz_1e21_V_per_m2": 5.39, "asymmetry": 0.15, "Vzz_axis": "along b", "isotope": "121Sb", "quadrupole_coupling_size_MHz": 70.7, "highest_NQR_line_MHz": 21.1}, "Sb2": {"Vzz_1e21_V_per_m2": -37.3, "asymmetry": 0.01, "Vzz_axis": "along b", "isotope": "121Sb", "quadrupole_coupling_size_MHz": 489, "highest_NQR_line_MHz": 147}}}, "structure": {"cell": {"a": 4.274, "b": 26.54, "c": 4.301}, "sites": [["La", "4c", 0, 0.1518, 0.25], ["Zn", "4c", 0, 0.5343, 0.25], ["Zn", "4c", 0, 0.973, 0.25], ["Sb", "4c", 0, 0.3936, 0.25], ["Sb", "4c", 0, 0.75, 0.25]], "relaxed_in": "r²SCAN", "starting_structure": "a calculated one from the Alexandria database"}, "ground_state": {"method": "r²SCAN", "program": "dft", "energy_above_hull_meV_per_atom": 118, "magnetic_order": "none"}, "notes_on_the_results": {"notes": ["By Löwdin's projections, Sb1's p orbital along the axis of Vzz holds 1.39 electrons, and the two across it 1.36 each on average; Sb2's p orbital along the axis of Vzz holds 1.38 electrons, and the two across it 1.01 each on average. These counts move charge from anions to cations, so they compare only between sites with like neighbours, and to about 0.03 electron. In our tests such counts followed large changes of a gradient, but not always those of about 10%.", "At La, Zn1 and Zn2, a coarser mesh of k-points may change the gradient by up to a quarter, or by 0.04 × 10²¹ V/m² where it is small.", "Where the asymmetry is near 1, Vzz's sign and axis say little."]}, "run_times": {"this_property": ["r²SCAN single point with electric field gradients, 2 runs (10 atoms): 13 s (810 k-points) and 19 s (1,600 k-points) on 16 vCPUs (AMD EPYC).", "r²SCAN single point (10 atoms, 480 k-points): 19 s on 16 vCPUs (Intel Xeon).", "Together these used 14 vCPU-minutes."]}}